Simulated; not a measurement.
{"formula": "SrLaMn2O6", "space_group": "I-42m", "property": "magnetocrystalline anisotropy and orbital moments", "method": {"name": "r²SCAN with spin–orbit coupling, by second variation with a local stand-in for r²SCAN's exchange–correlation kernel in the spins' response", "program": "dft", "known_error": "On 20 ferromagnetic metals in our tests, given their measured structures and orders, it had the measured easy direction for 15 and the anisotropy constant within a factor of two for 10, but another order can reverse its sign."}, "notes": ["The finest k-mesh has 2,744 points, with 74 empty bands and a smearing of 0.1 eV.", "An element's sites are numbered as they come in the structure.", "The remaining notes are on the crystal's structure and ground state.", "r²SCAN+U can choose the wrong magnetic order, or give one to a crystal that really has none."], "caution": "The crystal's structure or ground state is in some doubt; see the notes after the results.", "values": {"anisotropy_constant_MJ_per_m3": null}, "structure": {"cell": {"a": 5.431, "c": 7.807}, "sites": [["Sr", "2a", 0, 0, 0], ["La", "2b", 0, 0, 0.5], ["Mn", "4d", 0, 0.5, 0.25], ["O", "4c", 0, 0.5, 0], ["O", "8i", 0.2156, 0.2156, 0.2553]], "relaxed_in": "r²SCAN+U (U = 1.7 eV on Mn)", "starting_structure": "a calculated one from the Alexandria database"}, "ground_state": {"method": "r²SCAN+U", "program": "dft", "energy_above_hull_meV_per_atom": 0, "magnetic_order": "ferromagnetic"}, "notes_on_the_results": {"notes": ["None of the figures below is given as a value, since it is an oxide or a halide that comes out as a metal, which is often false and then spoils the anisotropy.", "Spin–orbit coupling is added to the collinear state by second variation. In r²SCAN the spin moments within atomic spheres are Mn 2.99, O1 0.03 μB. This calculation leaves out the U, so its moments and gap differ from the ground state's. The net spin moment gives μ₀M = 0.71 T.", "The easy axis comes out as c. Spins at right angles to it, along a, cost 0.0340 meV per magnetic atom more, so K = 0.095 MJ/m³, to within about 0.021 from the k-points and their smearing.", "Orbital moments within atomic spheres, in second variation, with the spins along c and then along a, and positive where parallel to the atom's spin: Mn −0.016 and −0.014; O1 −0.001 and 0.002; O2 0.002 and 0.001 μB.", "The remaining notes are on the crystal's structure and ground state.", "The crystal comes out as a metal with its U, which suits insulators: a U favours moments, and an order of charges or orbitals that would open a gap can be missed."]}, "run_times": {"this_property": ["r²SCAN single point with force-theorem magnetic anisotropy (10 atoms, 7×7×7 k-mesh, spin-polarised): 1.7 min on 4 vCPUs (AMD EPYC).", "r²SCAN single point with force-theorem magnetic anisotropy (10 atoms, 7×7×7 k-mesh, 14×14×14 k-mesh for the non-self-consistent bands, spin-polarised): 78 s on 16 vCPUs (AMD EPYC).", "pymatgen, Ewald sums of magnetic dipoles: 1 s on 4 vCPUs (AMD EPYC).", "Together these used 28 vCPU-minutes."]}}